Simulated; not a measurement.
{"formula": "AgInGeTe4", "space_group": "I-4", "property": "point defect", "of": {"defect": "Ag vacancy"}, "method": {"name": "HSE06 supercell at one k-point, with the atoms held where r²SCAN+rVV10 left them after a search in PBEsol, and corrected for its size", "program": "VASP 6.6.1, with our DFT code for the band gap and the permittivities, and pydefect 0.10.1 for the correction"}, "notes": ["Charges from +1 to −1 were calculated, in a supercell of 56 atoms whose images lie 12.3 Å apart. There, at one mean-value k-point, away from Γ, VASP relaxed eight defect structures with PBEsol, and then, with r²SCAN+rVV10, the best at each charge that the defect held. A relaxation stops, often at its first step in the second functional, once it is predicted to gain under 4 meV more in the first or 8 meV in the second, and that gain is counted. One that runs out of steps may have up to 50 meV left. The size correction (after Kumagai and Oba) uses a static permittivity of 13.3 to 14.3 by axis.", "A shallow level's depth isn't the hybrid's own, since the model takes its mass and permittivity from the study in r²SCAN.", "The remaining notes are on the crystal's structure and ground state.", "r²SCAN+rVV10 puts Cu's and Ag's filled d levels too high, so such a compound's gap is typically 0.6 to 1.1 eV too narrow, and can close.", "With spin–orbit coupling a gap in r²SCAN+rVV10 is usually too narrow, so it needn't be nearer the real one than the gap without."], "caution": "Some of these results are doubtful; see the notes after them.", "structure": {"cell": {"a": 6.145, "c": 11.901}, "sites": [["Ag", "2a", 0, 0, 0], ["In", "2c", 0, 0.5, 0.25], ["Ge", "2b", 0, 0, 0.5], ["Te", "8g", 0.2054, 0.2677, 0.6329]], "relaxed_in": "r²SCAN+rVV10", "starting_structure": "a guess, made by putting other elements into another crystal's structure, and relaxing or resizing it with learned potentials"}, "values": {"host_band_gap_eV": 1.35, "stable_charges": [0, -1], "transition_levels": [{"charges": "0/-1", "above_valence_band_eV": 0.03, "below_conduction_band_eV": 1.32, "kind": "shallow acceptor"}]}, "ground_state": {"method": "r²SCAN+rVV10", "program": "our DFT code", "energy_above_hull_meV_per_atom": 0, "magnetic_order": "none"}, "notes_on_the_results": {"notes": ["VASP then ran HSE06 on two of the defect's structures and on the perfect cell, with the atoms held. Those are the states that were stable in r²SCAN or might become so, and the hybrid hasn't tested any other charge. The valence-band top is the perfect cell's highest level, moved by r²SCAN's step from its k-point to the true top, and the gap of 1.3 eV is HSE06's by our DFT code. These values leave out spin–orbit coupling, which narrows the ground state's gap by 0.24 eV.", "As the Fermi level rises through the gap, the defect's charge goes from 0 to −1. (0/−1) is shallow: no deeper state of its hole was found, and a hydrogen-like model with a calculated band mass of 0.42 free-electron masses binds it by roughly 0.031 eV. No positive state was found to be stable in the gap.", "Counting from the valence-band top, the study from r²SCAN+rVV10's energies, in the same gap, has (0/−1) shallow, about 0.031 eV from the valence-band top by a hydrogen-like model.", "At a charge of −1, its 4 nearest Te (at first 2.80 Å away) move about 0.15 Å inwards.", "In HSE06 some of the charge is in a band at a charge of 0, so that state is left out.", "These further numbers aren't settled. A state at a charge of 0 isn't counted, since some of the charge is in a band. If it is counted, then by HSE06's own states, at 0 and −1, (0/−1) lies 0.07 eV above the valence-band top. The energy of so spread a hole depends on the cell. At its one k-point, the perfect crystal's highest filled level lies 0.12 eV below the valence-band top, and the hole gains up to 0.07 eV by exchange with itself."], "on_the_method": {"known_error": "This sort of defect wasn't checked systematically, but donors' levels deeper than 0.1 eV were 0.3 eV from measured ones on average, and anion vacancies' 0.5 eV."}}, "run_times": {"this_property": ["Our DFT code, r²SCAN single point, 2 runs (7 atoms): 10 s (4×4×4 k-mesh) and 28 s (200 k-points) on 4 vCPUs (AMD EPYC).", "Our DFT code, r²SCAN single point with band energies, 2 runs (7 atoms, 5×5×5 k-mesh): 14 s (bands at 6 k-points) and 27 s (bands at 87 k-points) on 4 vCPUs (AMD EPYC).", "Our DFT code, HSE06 single point with band energies (7 atoms, 75 k-points, bands at 2 k-points): 72 s on 16 vCPUs (AMD EPYC).", "Our DFT code, HSE06 single point (7 atoms, 75 k-points): 80 s on 16 vCPUs (AMD EPYC).", "Our DFT code, r²SCAN single point with band energies (7 atoms, 75 k-points, bands at 4 k-points): 8 s on 4 vCPUs (AMD EPYC).", "Our DFT code, r²SCAN DFPT Γ-point phonons, permittivity and Born charges with their ground state (7 atoms, 5×5×5 k-mesh, 7×7×7 k-mesh for the density and further k-points of its own for the field's response): 2.8 min on 16 vCPUs (AMD EPYC).", "pydefect, finite-size charge corrections, 8 runs: 2 s each on 4 vCPUs, summing to 16 s.", "Its runs, timed or not, include those on the perfect crystal, and the semilocal search for the defect's structures."]}}